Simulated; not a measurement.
{"material": "HfGa₃ on Ge(110)", "family": "metallic compounds on silicon and germanium", "design": {"semiconductor": "Ge", "face": "(110)", "contact": "HfGa3"}, "name": "HfGa₃ on Ge(110)", "semiconductor": "Ge", "semiconductor_face": "(110)", "contact": "HfGa3", "contact_structure": "relaxed from COD 1522705", "contact_space_group": "I4/mmm", "spin": "none, so any magnetic order is left out", "terminating_element": null, "segregated_element": null, "method": "Periodic cells of alternating semiconductor and contact, each with two interfaces and its own orientation of the contact, which takes the strain. The learned potential PET-MAD chose each cell's endings and arrangement. Our DFT code then relaxed all but the semiconductor's middle in r²SCAN (PAW, 480 eV). A barrier joins r²SCAN's Fermi level to the bulk's HSE06 band edges through the electrostatic potential in that middle, with spin–orbit coupling in the valence edge. It and the interface energy are means of the cell's two interfaces. The interface energy is against the bulk semiconductor and the strained contact, whose strain energy is the learned potential's, at the chemical potentials given, which are in the middle of any range that is left free, and against the pure element for any added atoms. That with no reservoir has each cell at the potentials that favour it least, of those that the two crystals allow. A relaxation has settled once its forces are under 0.12 eV/Å and the next step promises under 0.03 eV, or once they are under 0.35 eV/Å and two steps have gained under 0.03 eV.", "check_against_measurements": {"summary": "This method failed its comparison with measurements on such contacts. Against published barriers of 12 compound contacts on Si and Ge, half of them sputtered nitrides and most with one reading, it was 0.30 eV off (root mean square). The difference between two contacts was 0.36 eV off, which is worse than the 0.26 eV of predicting none, and had the right sign in only 7 of 18 pairs that differ by 0.2 eV or more. Three of the nitrides, including the worst miss, had an amorphous layer at the interface, which the calculation lacks, but it fails without them too. SiGe and interface energies are unchecked. So these values are this method's, and aren't known to be a real contact's.", "properties": {}}, "known_limit": "In the comparison with measurements, six of the seven contacts on Ge whose electron barriers were calculated under 0.35 eV measure 0.49 to 0.60 eV. So a low calculated electron barrier on Ge, or a high one for holes, is probably not a real contact's.", "notes": ["every interface is clean and at 0 K; the search lets the outer 3 to 4 Å of each crystal mix, which for a reactive metal can take up most or all of the contact, as that may be only 11 Å thick", "the search is short and can miss the lowest arrangement, and the barriers have no image lowering or band bending", "the k-mesh is shifted to leave out the zone's centre, so states at a band's very edge aren't sampled; a negative barrier means that the Fermi level lies in the band, and its size is rough", "VASP supplied the band edges' small steps from the k-mesh to the true extrema, and the spin–orbit shift"], "caution": "Some of these results are doubtful; see the notes after them.", "electron_barrier_eV": 0.51, "hole_barrier_eV": 0.14, "hse06_band_gap_eV": 0.65, "interface_energy_J_per_m2": 0.91, "interface_energy_with_no_reservoir_J_per_m2": 1.06, "values_are": "means over the cells", "cells_without_a_result": 0, "barrier_standard_error_eV": 0.07, "barrier_standard_error_is": "from the 0.14 eV by which such a contact's cells usually scatter", "chemical_potentials_against_the_elements_eV": {"Ge": 0.0, "Hf": -0.82, "Ga": -0.28}, "cells": [{"contact_face": "(001)", "contact_strains_percent": [4.0, -1.9], "area_angstrom2": 91.1, "formula": "Ga61Ge103Hf24", "electron_barrier_eV": 0.61, "hole_barrier_eV": 0.04, "interface_energy_J_per_m2": 0.87, "k_mesh": [4, 2, 1], "largest_force_eV_per_angstrom": 0.118, "relaxation_settled": true, "thickest_mixed_layer_angstrom": 4.1, "contact_atoms": 85, "contact_atoms_over_3.6_angstrom_from_the_semiconductors": 56, "structure_from_the_learned_potential": {"lattice_angstrom": [[8.027, 0.0, 0.0], [0.0, 11.351, 0.0], [-0.032, -3.752, 42.012]], "species": ["Ga", "Ga", "Ga", "Ga", "Ga", "Ga", "Ga", "Ga", "Ga", "Ga", "Ga", "Ga", "Hf", "Ga", "Hf", "Ga", "Ga", "Hf", "Ge", "Ge", "Hf", "Hf", "Hf", "Ga", "Ge", "Ge", "Ga", "Ge", "Ga", "Ge", "Ge", "Ge", "Ge", "Ge", "Ge", "Ga", "Ge", "Ge", "Ge", "Ge", "Ge", "Ge", "Ge", "Ge", "Ge", "Ge", "Ge", "Ge", "Ge", "Ge", "Ge", "Ge", "Ge", "Ge", "Ge", "Ge", "Ge", "Ge", "Ge", "Ge", "Ge", "Ge", "Ge", "Ge", "Ge", "Ge", "Ge", "Ge", "Ge", "Ge", "Ge", "Ge", "Ge", "Ge", "Ge", "Ge", "Ge", "Ge", "Ge", "Ge", "Ge", "Ge", "Ge", "Ge", "Ge", "Ge", "Ge", "Ge", "Ge", "Ge", "Ge", "Ge", "Ge", "Ge", "Ge", "Ge", "Ge", "Ge", "Ge", "Ge", "Ge", "Ge", "Ge", "Ge", "Ge", "Ge", "Ge", "Ge", "Ge", "Ge", "Ge", "Ge", "Ge", "Ge", "Ge", "Ge", "Ge", "Ge", "Ge", "Ge", "Ge", "Ge", "Ge", "Ge", "Ge", "Ge", "Ge", "Ge", "Ga", "Ga", "Hf", "Hf", "Hf", "Hf", "Hf", "Hf", "Ga", "Ga", "Ga", "Ga", "Ga", "Ga", "Ga", "Ga", "Ga", "Ga", "Ga", "Ga", "Ga", "Ga", "Ga", "Ga", "Hf", "Hf", "Hf", "Hf", "Hf", "Hf", "Ga", "Ga", "Ga", "Ga", "Ga", "Ga", "Ga", "Ga", "Ga", "Ga", "Ga", "Ga", "Ga", "Ga", "Ga", "Ga", "Ga", "Ga", "Hf", "Hf", "Hf", "Hf", "Hf", "Hf", "Ga", "Ga", "Ga", "Ga", "Ga", "Ga"], "cartesian_positions_angstrom": [[4.073, 1.636, -16.723], [-0.008, 1.419, -16.627], [1.961, 10.879, -16.621], [6.042, 3.623, -16.562], [2.079, 3.595, -16.527], [6.116, 10.927, -16.5], [6.065, 7.155, -16.481], [1.999, 7.204, -16.489], [4.021, 9.109, -16.444], [0.013, 9.048, -16.443], [4.036, 5.338, -16.393], [0.046, 5.321, -16.327], [4.005, 11.306, -14.613], [4.024, 7.27, -14.458], [0.017, 3.044, -14.417], [5.274, 2.448, -14.415], [0.026, 7.118, -14.221], [6.13, 9.098, -14.266], [1.164, 0.485, -14.246], [2.767, 2.429, -14.216], [1.886, 9.134, -14.256], [2.152, 5.338, -14.132], [5.937, 5.324, -14.112], [6.675, 0.471, -13.698], [4.025, 9.737, -12.289], [7.986, 9.744, -12.256], [0.042, 4.9, -12.226], [4.064, 4.706, -12.09], [6.147, 3.166, -12.059], [1.992, 3.25, -11.984], [2.078, 7.945, -11.976], [5.959, 7.956, -11.96], [4.005, 11.34, -10.308], [8.042, 11.336, -10.273], [6.029, 1.433, -10.242], [2.01, 1.43, -10.196], [8.018, 5.627, -9.892], [4.016, 5.653, -9.841], [2.0, 7.023, -9.774], [6.02, 7.027, -9.763], [4.023, 10.051, -8.128], [8.023, 10.034, -8.115], [6.023, 2.741, -8.087], [2.006, 2.73, -8.084], [8.038, 4.154, -7.966], [2.014, 8.629, -7.964], [4.005, 4.145, -7.954], [6.019, 8.624, -7.954], [6.02, 7.095, -6.02], [6.02, 1.419, -6.02], [2.007, 7.095, -6.02], [2.007, 1.419, -6.02], [0.0, 0.0, -6.02], [0.0, 5.676, -6.02], [4.013, 0.0, -6.02], [4.013, 5.676, -6.02], [0.0, 9.932, -4.013], [0.0, 4.257, -4.013], [4.013, 9.932, -4.013], [4.013, 4.257, -4.013], [2.007, 2.838, -4.013], [2.007, 8.514, -4.013], [6.02, 2.838, -4.013], [6.02, 8.514, -4.013], [2.007, 1.419, -2.007], [2.007, 7.095, -2.007], [6.02, 1.419, -2.007], [6.02, 7.095, -2.007], [4.013, 5.676, -2.007], [4.013, 0.0, -2.007], [0.0, 5.676, -2.007], [0.0, 0.0, -2.007], [4.013, 4.257, 0.0], [4.013, 9.932, 0.0], [0.0, 4.257, 0.0], [0.0, 9.932, 0.0], [6.02, 8.514, 0.0], [6.02, 2.838, 0.0], [2.007, 8.514, 0.0], [2.007, 2.838, 0.0], [6.02, 7.095, 2.007], [6.02, 1.419, 2.007], [2.007, 7.095, 2.007], [2.007, 1.419, 2.007], [0.0, 0.0, 2.007], [0.0, 5.676, 2.007], [4.013, 0.0, 2.007], [4.013, 5.676, 2.007], [0.0, 9.932, 4.013], [0.0, 4.257, 4.013], [4.013, 9.932, 4.013], [4.013, 4.257, 4.013], [2.007, 2.838, 4.013], [2.007, 8.514, 4.013], [6.02, 2.838, 4.013], [6.02, 8.514, 4.013], [2.007, 1.419, 6.02], [2.007, 7.095, 6.02], [6.02, 1.419, 6.02], [6.02, 7.095, 6.02], [4.013, 5.676, 6.02], [4.013, 0.0, 6.02], [0.0, 5.676, 6.02], [0.0, 0.0, 6.02], [4.012, 4.152, 7.983], [8.025, 4.152, 7.982], [6.016, 8.609, 7.976], [2.003, 8.609, 7.976], [8.024, 10.03, 8.086], [4.01, 10.031, 8.085], [2.005, 2.734, 8.098], [6.018, 2.734, 8.098], [4.009, 5.717, 9.834], [8.022, 5.716, 9.832], [2.002, 7.09, 9.86], [6.016, 7.09, 9.859], [8.025, 11.309, 10.253], [4.012, 11.31, 10.253], [2.005, 1.472, 10.275], [6.018, 1.472, 10.275], [6.02, 8.052, 12.086], [2.006, 8.053, 12.086], [4.011, 4.965, 12.136], [8.024, 4.966, 12.136], [6.018, 3.263, 12.154], [2.004, 3.263, 12.154], [0.001, 9.678, 12.21], [4.015, 9.675, 12.207], [2.003, 1.497, 14.029], [6.017, 1.496, 14.029], [4.012, 7.244, 14.167], [8.025, 7.243, 14.166], [8.023, 3.39, 14.332], [4.01, 3.39, 14.332], [8.025, 11.08, 14.533], [4.011, 11.081, 14.528], [6.019, 5.346, 14.624], [2.004, 5.347, 14.62], [6.018, 9.191, 14.718], [2.006, 9.189, 14.719], [6.014, 3.344, 16.553], [1.996, 3.346, 16.552], [8.021, 1.581, 16.624], [4.006, 5.346, 16.573], [8.023, 5.342, 16.579], [6.012, 7.223, 16.592], [1.99, 7.221, 16.593], [2.006, 11.112, 16.673], [6.005, 11.113, 16.674], [4.009, 1.576, 16.625], [8.021, 9.117, 16.652], [4.008, 9.128, 16.656], [2.005, 9.118, 18.853], [2.003, 5.344, 18.8], [2.002, 1.587, 18.881], [6.016, 9.118, 18.852], [6.016, 5.344, 18.797], [6.016, 1.586, 18.885], [4.012, 7.23, 18.894], [4.011, 3.464, 18.742], [4.011, 11.033, 18.835], [8.023, 7.231, 18.933], [8.024, 3.464, 18.77], [8.025, 11.032, 18.782], [4.003, 9.137, 21.051], [4.012, 5.327, 21.072], [3.998, 1.606, 21.058], [8.021, 9.148, 21.052], [8.001, 5.322, 21.069], [8.02, 1.582, 21.067], [2.012, 7.22, 21.076], [1.999, 3.488, 21.066], [1.984, 11.029, 21.081], [5.995, 7.211, 21.086], [6.007, 3.502, 21.075], [6.027, 11.025, 21.079], [8.034, 11.043, 23.372], [7.998, 7.229, 23.321], [8.017, 3.435, 23.348], [3.994, 11.068, 23.337], [4.016, 7.227, 23.328], [4.006, 3.477, 23.35], [1.997, 9.136, 23.156], [1.99, 5.337, 23.229], [2.003, 1.594, 23.16], [6.01, 9.154, 23.149], [6.02, 5.335, 23.387], [6.012, 1.585, 23.123]]}, "structure_relaxed_in_r2scan": {"lattice_angstrom": [[8.027, 0.0, 0.0], [0.0, 11.351, 0.0], [-0.019, -3.722, 42.06]], "species": ["Ga", "Ga", "Ga", "Ga", "Ga", "Ga", "Ga", "Ga", "Ga", "Ga", "Ga", "Ga", "Hf", "Ga", "Hf", "Ga", "Ga", "Hf", "Ge", "Ge", "Hf", "Hf", "Hf", "Ga", "Ge", "Ge", "Ga", "Ge", "Ga", "Ge", "Ge", "Ge", "Ge", "Ge", "Ge", "Ga", "Ge", "Ge", "Ge", "Ge", "Ge", "Ge", "Ge", "Ge", "Ge", "Ge", "Ge", "Ge", "Ge", "Ge", "Ge", "Ge", "Ge", "Ge", "Ge", "Ge", "Ge", "Ge", "Ge", "Ge", "Ge", "Ge", "Ge", "Ge", "Ge", "Ge", "Ge", "Ge", "Ge", "Ge", "Ge", "Ge", "Ge", "Ge", "Ge", "Ge", "Ge", "Ge", "Ge", "Ge", "Ge", "Ge", "Ge", "Ge", "Ge", "Ge", "Ge", "Ge", "Ge", "Ge", "Ge", "Ge", "Ge", "Ge", "Ge", "Ge", "Ge", "Ge", "Ge", "Ge", "Ge", "Ge", "Ge", "Ge", "Ge", "Ge", "Ge", "Ge", "Ge", "Ge", "Ge", "Ge", "Ge", "Ge", "Ge", "Ge", "Ge", "Ge", "Ge", "Ge", "Ge", "Ge", "Ge", "Ge", "Ge", "Ge", "Ge", "Ge", "Ga", "Ga", "Hf", "Hf", "Hf", "Hf", "Hf", "Hf", "Ga", "Ga", "Ga", "Ga", "Ga", "Ga", "Ga", "Ga", "Ga", "Ga", "Ga", "Ga", "Ga", "Ga", "Ga", "Ga", "Hf", "Hf", "Hf", "Hf", "Hf", "Hf", "Ga", "Ga", "Ga", "Ga", "Ga", "Ga", "Ga", "Ga", "Ga", "Ga", "Ga", "Ga", "Ga", "Ga", "Ga", "Ga", "Ga", "Ga", "Hf", "Hf", "Hf", "Hf", "Hf", "Hf", "Ga", "Ga", "Ga", "Ga", "Ga", "Ga"], "cartesian_positions_angstrom": [[4.054, 1.636, -16.732], [-0.003, 1.371, -16.625], [1.966, 10.855, -16.655], [6.012, 3.618, -16.559], [2.086, 3.585, -16.542], [6.104, 10.879, -16.548], [6.062, 7.176, -16.492], [1.994, 7.2, -16.482], [4.02, 9.046, -16.494], [0.012, 9.065, -16.48], [4.029, 5.355, -16.417], [0.028, 5.356, -16.32], [4.009, 11.254, -14.658], [3.999, 7.287, -14.314], [0.018, 3.04, -14.496], [5.289, 2.419, -14.409], [0.037, 7.076, -14.003], [6.151, 9.064, -14.29], [1.203, 0.49, -14.266], [2.809, 2.436, -14.226], [1.869, 9.137, -14.268], [2.176, 5.28, -14.123], [5.896, 5.327, -14.084], [6.718, 0.421, -13.754], [4.03, 9.774, -12.276], [7.967, 9.698, -12.216], [0.006, 4.865, -12.208], [4.081, 4.721, -12.05], [6.122, 3.156, -12.051], [1.996, 3.288, -11.98], [2.124, 7.972, -11.972], [5.904, 7.95, -11.958], [4.008, 11.356, -10.285], [8.038, 11.331, -10.264], [6.032, 1.432, -10.228], [2.005, 1.426, -10.203], [8.024, 5.634, -9.893], [4.019, 5.664, -9.809], [2.004, 7.026, -9.761], [6.028, 7.032, -9.745], [4.022, 10.052, -8.121], [8.025, 10.037, -8.106], [6.025, 2.745, -8.081], [1.999, 2.733, -8.087], [8.037, 4.158, -7.968], [2.013, 8.638, -7.957], [4.002, 4.138, -7.944], [6.02, 8.634, -7.947], [6.02, 7.095, -6.02], [6.02, 1.419, -6.02], [2.007, 7.095, -6.02], [2.007, 1.419, -6.02], [0.0, 0.0, -6.02], [0.0, 5.676, -6.02], [4.013, 0.0, -6.02], [4.013, 5.676, -6.02], [0.0, 9.932, -4.013], [0.0, 4.257, -4.013], [4.013, 9.932, -4.013], [4.013, 4.257, -4.013], [2.007, 2.838, -4.013], [2.007, 8.514, -4.013], [6.02, 2.838, -4.013], [6.02, 8.514, -4.013], [2.007, 1.419, -2.007], [2.007, 7.095, -2.007], [6.02, 1.419, -2.007], [6.02, 7.095, -2.007], [4.013, 5.676, -2.007], [4.013, 0.0, -2.007], [0.0, 5.676, -2.007], [0.0, 0.0, -2.007], [4.013, 4.257, 0.0], [4.013, 9.932, 0.0], [0.0, 4.257, 0.0], [0.0, 9.932, 0.0], [6.02, 8.514, 0.0], [6.02, 2.838, 0.0], [2.007, 8.514, 0.0], [2.007, 2.838, 0.0], [6.02, 7.095, 2.007], [6.02, 1.419, 2.007], [2.007, 7.095, 2.007], [2.007, 1.419, 2.007], [0.0, 0.0, 2.007], [0.0, 5.676, 2.007], [4.013, 0.0, 2.007], [4.013, 5.676, 2.007], [0.0, 9.932, 4.013], [0.0, 4.257, 4.013], [4.013, 9.932, 4.013], [4.013, 4.257, 4.013], [2.007, 2.838, 4.013], [2.007, 8.514, 4.013], [6.02, 2.838, 4.013], [6.02, 8.514, 4.013], [2.007, 1.419, 6.02], [2.007, 7.095, 6.02], [6.02, 1.419, 6.02], [6.02, 7.095, 6.02], [4.013, 5.676, 6.02], [4.013, 0.0, 6.02], [0.0, 5.676, 6.02], [0.0, 0.0, 6.02], [4.012, 4.142, 7.974], [8.025, 4.142, 7.975], [6.018, 8.61, 7.976], [2.004, 8.61, 7.976], [8.024, 10.028, 8.081], [4.011, 10.028, 8.081], [2.005, 2.731, 8.092], [6.018, 2.731, 8.092], [4.011, 5.71, 9.804], [8.023, 5.712, 9.805], [2.005, 7.079, 9.843], [6.016, 7.08, 9.842], [8.025, 11.333, 10.234], [4.011, 11.333, 10.234], [2.005, 1.485, 10.285], [6.017, 1.485, 10.284], [6.014, 8.078, 12.049], [2.003, 8.079, 12.049], [4.01, 5.02, 12.142], [8.02, 5.005, 12.139], [6.012, 3.323, 12.092], [2.007, 3.329, 12.088], [-0.006, 9.706, 12.214], [4.007, 9.708, 12.215], [2.003, 1.483, 13.819], [6.017, 1.486, 13.835], [4.014, 7.228, 14.121], [8.026, 7.23, 14.126], [8.026, 3.354, 14.342], [4.01, 3.351, 14.345], [8.023, 11.141, 14.5], [4.01, 11.142, 14.504], [6.018, 5.315, 14.593], [2.005, 5.318, 14.593], [6.015, 9.231, 14.646], [2.004, 9.232, 14.655], [6.017, 3.315, 16.53], [2.002, 3.317, 16.53], [8.021, 1.565, 16.652], [4.01, 5.32, 16.58], [8.022, 5.322, 16.578], [6.019, 7.222, 16.574], [1.998, 7.224, 16.574], [2.003, 11.122, 16.658], [6.016, 11.117, 16.659], [4.009, 1.568, 16.655], [8.018, 9.119, 16.64], [4.01, 9.117, 16.644], [2.0, 9.103, 18.855], [1.998, 5.363, 18.832], [2.001, 1.58, 18.879], [6.019, 9.103, 18.855], [6.017, 5.361, 18.83], [6.014, 1.579, 18.885], [4.009, 7.227, 18.752], [4.009, 3.468, 18.754], [4.008, 11.02, 18.921], [8.02, 7.231, 18.775], [8.022, 3.467, 18.746], [8.023, 11.023, 18.865], [4.013, 9.116, 21.082], [4.02, 5.339, 21.076], [4.007, 1.588, 21.089], [8.022, 9.126, 21.081], [8.007, 5.341, 21.06], [8.023, 1.579, 21.104], [2.014, 7.25, 21.076], [2.005, 3.466, 21.084], [1.982, 11.014, 21.105], [6.002, 7.246, 21.082], [6.012, 3.476, 21.097], [6.036, 11.017, 21.105], [8.023, 11.042, 23.442], [7.994, 7.242, 23.343], [8.017, 3.434, 23.364], [4.003, 11.062, 23.342], [4.024, 7.234, 23.383], [4.002, 3.478, 23.355], [1.997, 9.139, 23.257], [1.98, 5.347, 23.192], [2.003, 1.595, 23.274], [6.013, 9.16, 23.24], [6.027, 5.336, 23.305], [6.007, 1.594, 23.267]]}}, {"contact_face": "(001)", "contact_strains_percent": [4.0, -1.9], "area_angstrom2": 91.1, "formula": "Ga62Ge112Hf25", "electron_barrier_eV": 0.41, "hole_barrier_eV": 0.25, "interface_energy_J_per_m2": 0.84, "rough_electron_barriers_at_the_semiconductors_upper_and_lower_faces_from_the_field_in_its_middle_eV": [0.52, 0.29], "k_mesh": [6, 2, 1], "largest_force_eV_per_angstrom": 0.073, "relaxation_settled": true, "thickest_mixed_layer_angstrom": 0.2, "contact_atoms": 87, "contact_atoms_over_3.6_angstrom_from_the_semiconductors": 61, "structure_from_the_learned_potential": {"lattice_angstrom": [[0.0, 5.676, 0.0], [-16.053, 0.0, 0.0], [-2.865, 2.488, 44.315]], "species": ["Ga", "Ga", "Ga", "Ga", "Ga", "Ga", "Ga", "Ga", "Ga", "Ga", "Ga", "Ga", "Ga", "Ga", "Ga", "Ga", "Ga", "Hf", "Hf", "Hf", "Hf", "Ga", "Hf", "Hf", "Ge", "Ge", "Ge", "Hf", "Ge", "Ga", "Ge", "Ge", "Ge", "Ge", "Ge", "Ge", "Ge", "Ge", "Ge", "Ge", "Ge", "Ge", "Ge", "Ge", "Ge", "Ge", "Ge", "Ge", "Ge", "Ge", "Ge", "Ge", "Ge", "Ge", "Ge", "Ge", "Ge", "Ge", "Ge", "Ge", "Ge", "Ge", "Ge", "Ge", "Ge", "Ge", "Ge", "Ge", "Ge", "Ge", "Ge", "Ge", "Ge", "Ge", "Ge", "Ge", "Ge", "Ge", "Ge", "Ge", "Ge", "Ge", "Ge", "Ge", "Ge", "Ge", "Ge", "Ge", "Ge", "Ge", "Ge", "Ge", "Ge", "Ge", "Ge", "Ge", "Ge", "Ge", "Ge", "Ge", "Ge", "Ge", "Ge", "Ge", "Ge", "Ge", "Ge", "Ge", "Ge", "Ge", "Ge", "Ge", "Ge", "Ge", "Ge", "Ge", "Ge", "Ge", "Ge", "Ge", "Ge", "Ge", "Ge", "Ge", "Ge", "Ge", "Ge", "Ge", "Ge", "Ge", "Ge", "Ge", "Ge", "Ge", "Ge", "Ge", "Ga", "Ge", "Ge", "Hf", "Hf", "Hf", "Hf", "Hf", "Ga", "Hf", "Ga", "Ga", "Ga", "Ga", "Ga", "Ga", "Ga", "Ga", "Ga", "Ga", "Ga", "Ga", "Ga", "Ga", "Ga", "Ga", "Ga", "Hf", "Hf", "Hf", "Hf", "Hf", "Hf", "Ga", "Ga", "Ga", "Ga", "Ga", "Ga", "Ga", "Ga", "Ga", "Ga", "Ga", "Ga", "Ga", "Ga", "Ga", "Ga", "Ga", "Ga", "Hf", "Hf", "Hf", "Hf", "Hf", "Hf", "Ga", "Ga", "Ga", "Ga", "Ga", "Ga"], "cartesian_positions_angstrom": [[-6.042, 5.486, -17.018], [-0.436, 2.494, -16.852], [-11.177, 2.371, -16.8], [-11.198, 5.41, -16.806], [-13.936, 5.399, -16.79], [-13.904, 2.357, -16.775], [-3.136, 5.179, -16.856], [-8.496, 2.454, -16.751], [-8.578, 5.34, -16.721], [-5.788, 2.465, -16.731], [-3.149, 2.292, -16.69], [-0.517, 5.276, -16.671], [-12.493, 3.892, -15.102], [-4.723, 0.106, -14.926], [-6.877, 4.081, -14.634], [-9.94, 1.108, -14.426], [-1.544, 2.811, -14.447], [-12.676, 1.056, -14.46], [-7.229, 1.259, -14.438], [-9.815, 3.992, -14.453], [-15.1, 4.0, -14.439], [-15.522, 1.104, -14.234], [-2.108, 5.654, -14.25], [-4.306, 2.902, -14.127], [-11.306, 2.567, -12.511], [-12.409, 4.849, -12.438], [-8.182, 5.177, -12.459], [-5.277, 5.629, -12.323], [-13.899, 2.645, -12.305], [-8.653, 2.576, -12.289], [-2.814, 1.634, -12.204], [-0.406, 4.574, -12.185], [-6.158, 2.825, -12.105], [-2.89, 4.164, -12.027], [-10.042, 1.636, -10.201], [-12.025, 0.083, -10.138], [-14.031, 1.517, -10.088], [-16.005, 0.042, -10.056], [-8.089, 0.074, -10.041], [-6.004, 1.41, -10.014], [-2.006, 1.326, -9.904], [-3.9, 5.45, -9.931], [-12.044, 4.334, -8.092], [-10.072, 2.872, -8.056], [-8.053, 4.259, -8.065], [-14.03, 2.875, -8.037], [-16.025, 4.291, -8.048], [-6.044, 2.814, -8.015], [-1.969, 2.853, -8.004], [-4.021, 4.148, -7.917], [-14.047, 1.419, -6.02], [-10.033, 1.419, -6.02], [-6.02, 1.419, -6.02], [-2.007, 1.419, -6.02], [-12.04, 0.0, -6.02], [-8.027, 0.0, -6.02], [-4.013, 0.0, -6.02], [0.0, 0.0, -6.02], [-12.04, 4.257, -4.013], [-8.027, 4.257, -4.013], [-4.013, 4.257, -4.013], [0.0, 4.257, -4.013], [-10.033, 2.838, -4.013], [-6.02, 2.838, -4.013], [-2.007, 2.838, -4.013], [-14.047, 2.838, -4.013], [-10.033, 1.419, -2.007], [-6.02, 1.419, -2.007], [-2.007, 1.419, -2.007], [-14.047, 1.419, -2.007], [-8.027, 0.0, -2.007], [-4.013, 0.0, -2.007], [0.0, 0.0, -2.007], [-12.04, 0.0, -2.007], [-8.027, 4.257, 0.0], [-4.013, 4.257, 0.0], [0.0, 4.257, 0.0], [-12.04, 4.257, 0.0], [-6.02, 2.838, 0.0], [-2.007, 2.838, 0.0], [-14.047, 2.838, 0.0], [-10.033, 2.838, 0.0], [-6.02, 1.419, 2.007], [-2.007, 1.419, 2.007], [-14.047, 1.419, 2.007], [-10.033, 1.419, 2.007], [-4.013, 0.0, 2.007], [0.0, 0.0, 2.007], [-12.04, 0.0, 2.007], [-8.027, 0.0, 2.007], [-4.013, 4.257, 4.013], [0.0, 4.257, 4.013], [-12.04, 4.257, 4.013], [-8.027, 4.257, 4.013], [-2.007, 2.838, 4.013], [-14.047, 2.838, 4.013], [-10.033, 2.838, 4.013], [-6.02, 2.838, 4.013], [-2.007, 1.419, 6.02], [-14.047, 1.419, 6.02], [-10.033, 1.419, 6.02], [-6.02, 1.419, 6.02], [0.0, 0.0, 6.02], [-12.04, 0.0, 6.02], [-8.027, 0.0, 6.02], [-4.013, 0.0, 6.02], [-16.042, 4.242, 8.026], [-4.029, 4.245, 8.027], [-2.009, 2.834, 8.019], [-12.044, 4.273, 8.039], [-8.026, 4.275, 8.041], [-14.042, 2.822, 8.04], [-6.028, 2.826, 8.039], [-10.036, 2.851, 8.047], [-2.01, 1.334, 9.961], [-12.045, 0.039, 10.039], [-0.002, 5.636, 10.048], [-4.023, 5.644, 10.046], [-8.028, 0.045, 10.039], [-14.075, 1.423, 10.072], [-6.003, 1.436, 10.076], [-10.036, 1.446, 10.079], [-2.012, 2.678, 11.956], [-12.034, 4.306, 12.031], [-3.926, 4.198, 12.039], [-0.096, 4.195, 12.048], [-14.066, 2.881, 12.061], [-6.013, 2.898, 12.068], [-8.023, 4.343, 12.053], [-10.028, 2.822, 12.145], [-13.952, 1.726, 14.227], [-6.192, 1.803, 14.252], [-3.323, 5.152, 14.242], [-0.739, 5.144, 14.248], [-2.022, 1.717, 14.258], [-12.305, 5.269, 14.285], [-8.709, 2.026, 14.292], [-7.823, 5.324, 14.318], [-11.409, 1.942, 14.347], [-4.69, 0.743, 16.28], [-15.452, 0.754, 16.296], [-2.026, 3.545, 16.308], [-12.716, 3.477, 16.325], [-10.069, 0.566, 16.343], [-4.706, 3.573, 16.168], [-7.374, 3.514, 16.345], [-15.394, 3.579, 16.172], [-10.034, 3.46, 16.285], [-12.761, 0.654, 16.859], [-7.37, 0.681, 16.886], [-2.042, 0.712, 16.918], [-14.102, 2.183, 18.605], [-3.396, 4.86, 18.618], [-0.681, 4.854, 18.613], [-6.016, 2.183, 18.618], [-3.403, 2.19, 18.632], [-0.673, 2.203, 18.627], [-6.004, 4.87, 18.621], [-11.375, 2.16, 18.62], [-14.117, 4.859, 18.612], [-8.747, 4.859, 18.631], [-11.382, 4.866, 18.632], [-8.75, 2.155, 18.628], [-15.414, 3.529, 20.853], [-12.745, 0.69, 20.81], [-4.708, 3.518, 20.858], [-2.035, 0.676, 20.814], [-10.065, 3.516, 20.841], [-7.382, 0.68, 20.82], [-12.744, 3.528, 20.977], [-10.065, 0.681, 20.838], [-2.034, 3.518, 21.065], [-15.418, 0.691, 20.763], [-7.385, 3.518, 20.958], [-4.707, 0.681, 20.858], [-14.071, 5.016, 23.066], [-11.415, 2.067, 23.062], [-3.38, 4.963, 23.092], [-0.705, 2.03, 23.07], [-8.705, 4.984, 23.054], [-6.047, 2.053, 23.092], [-14.067, 2.05, 23.074], [-11.421, 5.009, 23.059], [-3.372, 2.045, 23.096], [-0.71, 5.026, 23.076], [-8.694, 2.038, 23.07], [-6.054, 4.948, 23.086], [-2.038, 3.513, 25.312], [-15.411, 0.696, 25.333], [-7.373, 3.518, 25.283], [-4.714, 0.628, 25.33], [-12.739, 3.547, 25.311], [-10.071, 0.696, 25.305], [-15.415, 3.538, 25.037], [-12.735, 0.71, 25.409], [-4.706, 3.481, 25.243], [-2.031, 0.688, 25.416], [-10.063, 3.549, 25.024], [-7.395, 0.661, 25.388]]}, "structure_relaxed_in_r2scan": {"lattice_angstrom": [[0.0, 5.676, 0.0], [-16.053, 0.0, 0.0], [-2.833, 2.519, 44.219]], "species": ["Ga", "Ga", "Ga", "Ga", "Ga", "Ga", "Ga", "Ga", "Ga", "Ga", "Ga", "Ga", "Ga", "Ga", "Ga", "Ga", "Ga", "Hf", "Hf", "Hf", "Hf", "Ga", "Hf", "Hf", "Ge", "Ge", "Ge", "Hf", "Ge", "Ga", "Ge", "Ge", "Ge", "Ge", "Ge", "Ge", "Ge", "Ge", "Ge", "Ge", "Ge", "Ge", "Ge", "Ge", "Ge", "Ge", "Ge", "Ge", "Ge", "Ge", "Ge", "Ge", "Ge", "Ge", "Ge", "Ge", "Ge", "Ge", "Ge", "Ge", "Ge", "Ge", "Ge", "Ge", "Ge", "Ge", "Ge", "Ge", "Ge", "Ge", "Ge", "Ge", "Ge", "Ge", "Ge", "Ge", "Ge", "Ge", "Ge", "Ge", "Ge", "Ge", "Ge", "Ge", "Ge", "Ge", "Ge", "Ge", "Ge", "Ge", "Ge", "Ge", "Ge", "Ge", "Ge", "Ge", "Ge", "Ge", "Ge", "Ge", "Ge", "Ge", "Ge", "Ge", "Ge", "Ge", "Ge", "Ge", "Ge", "Ge", "Ge", "Ge", "Ge", "Ge", "Ge", "Ge", "Ge", "Ge", "Ge", "Ge", "Ge", "Ge", "Ge", "Ge", "Ge", "Ge", "Ge", "Ge", "Ge", "Ge", "Ge", "Ge", "Ge", "Ge", "Ge", "Ge", "Ga", "Ge", "Ge", "Hf", "Hf", "Hf", "Hf", "Hf", "Ga", "Hf", "Ga", "Ga", "Ga", "Ga", "Ga", "Ga", "Ga", "Ga", "Ga", "Ga", "Ga", "Ga", "Ga", "Ga", "Ga", "Ga", "Ga", "Hf", "Hf", "Hf", "Hf", "Hf", "Hf", "Ga", "Ga", "Ga", "Ga", "Ga", "Ga", "Ga", "Ga", "Ga", "Ga", "Ga", "Ga", "Ga", "Ga", "Ga", "Ga", "Ga", "Ga", "Hf", "Hf", "Hf", "Hf", "Hf", "Hf", "Ga", "Ga", "Ga", "Ga", "Ga", "Ga"], "cartesian_positions_angstrom": [[-6.059, 5.457, -16.952], [-0.452, 2.509, -16.816], [-11.158, 2.325, -16.77], [-11.203, 5.37, -16.791], [-13.946, 5.335, -16.788], [-13.952, 2.323, -16.721], [-3.154, 5.184, -16.801], [-8.508, 2.432, -16.725], [-8.602, 5.297, -16.699], [-5.794, 2.468, -16.705], [-3.157, 2.313, -16.657], [-0.54, 5.262, -16.65], [-12.49, 3.85, -15.175], [-4.73, 0.063, -14.869], [-6.864, 4.06, -14.661], [-9.968, 1.061, -14.411], [-1.553, 2.826, -14.45], [-12.708, 1.037, -14.439], [-7.232, 1.269, -14.402], [-9.797, 3.922, -14.458], [-15.111, 4.031, -14.392], [-15.555, 1.13, -14.238], [-2.074, 5.664, -14.232], [-4.31, 2.9, -14.063], [-11.355, 2.562, -12.496], [-12.373, 4.892, -12.418], [-8.251, 5.217, -12.483], [-5.357, 5.623, -12.259], [-13.96, 2.676, -12.287], [-8.644, 2.571, -12.278], [-2.809, 1.6, -12.167], [-0.4, 4.58, -12.125], [-6.143, 2.834, -12.037], [-2.905, 4.179, -11.978], [-10.044, 1.639, -10.207], [-12.012, 0.085, -10.108], [-14.016, 1.523, -10.079], [-15.984, 0.039, -10.019], [-8.081, 0.059, -10.056], [-6.013, 1.424, -9.973], [-1.991, 1.316, -9.868], [-3.88, 5.47, -9.908], [-12.043, 4.323, -8.073], [-10.067, 2.867, -8.058], [-8.056, 4.256, -8.064], [-14.035, 2.873, -8.03], [-16.026, 4.282, -8.03], [-6.052, 2.821, -7.987], [-1.982, 2.864, -7.997], [-4.037, 4.156, -7.921], [-14.047, 1.419, -6.02], [-10.033, 1.419, -6.02], [-6.02, 1.419, -6.02], [-2.007, 1.419, -6.02], [-12.04, 0.0, -6.02], [-8.027, 0.0, -6.02], [-4.013, 0.0, -6.02], [0.0, 0.0, -6.02], [-12.04, 4.257, -4.013], [-8.027, 4.257, -4.013], [-4.013, 4.257, -4.013], [0.0, 4.257, -4.013], [-10.033, 2.838, -4.013], [-6.02, 2.838, -4.013], [-2.007, 2.838, -4.013], [-14.047, 2.838, -4.013], [-10.033, 1.419, -2.007], [-6.02, 1.419, -2.007], [-2.007, 1.419, -2.007], [-14.047, 1.419, -2.007], [-8.027, 0.0, -2.007], [-4.013, 0.0, -2.007], [0.0, 0.0, -2.007], [-12.04, 0.0, -2.007], [-8.027, 4.257, 0.0], [-4.013, 4.257, 0.0], [0.0, 4.257, 0.0], [-12.04, 4.257, 0.0], [-6.02, 2.838, 0.0], [-2.007, 2.838, 0.0], [-14.047, 2.838, 0.0], [-10.033, 2.838, 0.0], [-6.02, 1.419, 2.007], [-2.007, 1.419, 2.007], [-14.047, 1.419, 2.007], [-10.033, 1.419, 2.007], [-4.013, 0.0, 2.007], [0.0, 0.0, 2.007], [-12.04, 0.0, 2.007], [-8.027, 0.0, 2.007], [-4.013, 4.257, 4.013], [0.0, 4.257, 4.013], [-12.04, 4.257, 4.013], [-8.027, 4.257, 4.013], [-2.007, 2.838, 4.013], [-14.047, 2.838, 4.013], [-10.033, 2.838, 4.013], [-6.02, 2.838, 4.013], [-2.007, 1.419, 6.02], [-14.047, 1.419, 6.02], [-10.033, 1.419, 6.02], [-6.02, 1.419, 6.02], [0.0, 0.0, 6.02], [-12.04, 0.0, 6.02], [-8.027, 0.0, 6.02], [-4.013, 0.0, 6.02], [-16.051, 4.244, 8.025], [-4.036, 4.243, 8.029], [-2.017, 2.84, 8.015], [-12.053, 4.262, 8.03], [-8.03, 4.267, 8.04], [-14.053, 2.828, 8.031], [-6.036, 2.821, 8.041], [-10.039, 2.848, 8.055], [-2.022, 1.344, 9.952], [-12.062, 0.04, 10.015], [-0.014, 5.65, 10.038], [-4.032, 5.652, 10.041], [-8.048, 0.016, 10.051], [-14.089, 1.429, 10.055], [-6.019, 1.423, 10.075], [-10.05, 1.425, 10.078], [-2.023, 2.703, 11.936], [-12.051, 4.305, 11.999], [-3.943, 4.214, 12.033], [-0.105, 4.216, 12.034], [-14.08, 2.888, 12.036], [-6.02, 2.879, 12.061], [-8.052, 4.295, 12.069], [-10.09, 2.776, 12.164], [-13.978, 1.704, 14.19], [-6.137, 1.74, 14.231], [-3.331, 5.168, 14.242], [-0.732, 5.164, 14.242], [-2.012, 1.761, 14.254], [-12.257, 5.22, 14.284], [-8.649, 1.991, 14.358], [-7.9, 5.252, 14.337], [-11.413, 1.929, 14.356], [-4.663, 0.758, 16.298], [-15.433, 0.764, 16.302], [-2.011, 3.525, 16.324], [-12.704, 3.493, 16.327], [-10.058, 0.606, 16.383], [-4.707, 3.577, 15.956], [-7.362, 3.518, 16.358], [-15.364, 3.577, 15.935], [-10.024, 3.522, 16.136], [-12.746, 0.674, 16.918], [-7.358, 0.689, 16.92], [-2.022, 0.686, 16.988], [-14.102, 2.21, 18.581], [-3.419, 4.838, 18.594], [-0.627, 4.829, 18.584], [-5.987, 2.192, 18.59], [-3.405, 2.16, 18.638], [-0.644, 2.177, 18.629], [-6.006, 4.878, 18.617], [-11.344, 2.19, 18.617], [-14.09, 4.884, 18.614], [-8.75, 4.873, 18.628], [-11.35, 4.89, 18.637], [-8.756, 2.181, 18.623], [-15.398, 3.525, 20.83], [-12.736, 0.7, 20.798], [-4.702, 3.532, 20.829], [-2.023, 0.664, 20.792], [-10.046, 3.528, 20.846], [-7.372, 0.704, 20.795], [-12.725, 3.533, 20.904], [-10.052, 0.694, 20.805], [-2.025, 3.512, 20.863], [-15.409, 0.689, 20.756], [-7.371, 3.533, 20.898], [-4.698, 0.689, 20.824], [-14.073, 4.992, 23.04], [-11.391, 2.083, 23.03], [-3.363, 4.933, 23.041], [-0.692, 2.079, 23.022], [-8.693, 4.986, 23.035], [-6.04, 2.077, 23.061], [-14.061, 2.083, 23.047], [-11.402, 5.0, 23.031], [-3.361, 2.084, 23.049], [-0.703, 4.986, 23.032], [-8.686, 2.062, 23.045], [-6.035, 4.942, 23.054], [-2.022, 3.518, 25.283], [-15.41, 0.678, 25.306], [-7.363, 3.522, 25.254], [-4.711, 0.625, 25.288], [-12.729, 3.564, 25.264], [-10.056, 0.715, 25.288], [-15.408, 3.527, 25.084], [-12.725, 0.723, 25.269], [-4.688, 3.47, 25.264], [-2.031, 0.688, 25.221], [-10.059, 3.567, 25.048], [-7.378, 0.671, 25.343]]}}, {"contact_face": "(112)", "contact_strains_percent": [4.0, 1.5], "area_angstrom2": 91.1, "formula": "Ga54Ge104Hf18", "electron_barrier_eV": 0.42, "hole_barrier_eV": 0.23, "interface_energy_J_per_m2": 0.89, "k_mesh": [6, 2, 1], "largest_force_eV_per_angstrom": 0.057, "relaxation_settled": true, "thickest_mixed_layer_angstrom": 0.0, "contact_atoms": 72, "contact_atoms_over_3.6_angstrom_from_the_semiconductors": 48, "structure_from_the_learned_potential": {"lattice_angstrom": [[0.0, 5.676, 0.0], [-16.053, 0.0, 0.0], [-0.612, -2.836, 40.316]], "species": ["Ga", "Ga", "Ga", "Ga", "Ga", "Ga", "Ga", "Ga", "Ga", "Hf", "Hf", "Hf", "Ga", "Ga", "Ga", "Ga", "Ga", "Hf", "Ga", "Hf", "Hf", "Ga", "Ga", "Ga", "Ge", "Ge", "Ge", "Ge", "Ge", "Ge", "Ge", "Ge", "Ge", "Ge", "Ge", "Ge", "Ge", "Ge", "Ge", "Ge", "Ge", "Ge", "Ge", "Ge", "Ge", "Ge", "Ge", "Ge", "Ge", "Ge", "Ge", "Ge", "Ge", "Ge", "Ge", "Ge", "Ge", "Ge", "Ge", "Ge", "Ge", "Ge", "Ge", "Ge", "Ge", "Ge", "Ge", "Ge", "Ge", "Ge", "Ge", "Ge", "Ge", "Ge", "Ge", "Ge", "Ge", "Ge", "Ge", "Ge", "Ge", "Ge", "Ge", "Ge", "Ge", "Ge", "Ge", "Ge", "Ge", "Ge", "Ge", "Ge", "Ge", "Ge", "Ge", "Ge", "Ge", "Ge", "Ge", "Ge", "Ge", "Ge", "Ge", "Ge", "Ge", "Ge", "Ge", "Ge", "Ge", "Ge", "Ge", "Ge", "Ge", "Ge", "Ge", "Ge", "Ge", "Ge", "Ge", "Ge", "Ge", "Ge", "Ge", "Ge", "Ge", "Ge", "Ge", "Ge", "Ga", "Ga", "Ga", "Hf", "Hf", "Ga", "Hf", "Ga", "Ga", "Ga", "Ga", "Ga", "Hf", "Hf", "Hf", "Ga", "Ga", "Ga", "Ga", "Ga", "Ga", "Ga", "Ga", "Ga", "Ga", "Ga", "Ga", "Ga", "Ga", "Ga", "Ga", "Ga", "Ga", "Hf", "Hf", "Hf", "Ga", "Ga", "Ga", "Ga", "Ga", "Ga", "Ga", "Ga", "Ga", "Hf", "Hf", "Hf"], "cartesian_positions_angstrom": [[-12.596, 3.449, -16.959], [-15.638, 4.94, -16.857], [-15.569, 2.117, -16.812], [-4.912, 2.095, -16.698], [-10.237, 5.02, -16.742], [-2.252, 3.443, -16.69], [-7.565, 3.605, -16.68], [-10.211, 2.08, -16.707], [-4.877, 4.936, -16.684], [-12.888, 0.62, -16.67], [-2.145, 0.606, -16.594], [-7.546, 0.762, -16.568], [-14.155, 4.638, -14.816], [-3.405, 2.053, -14.444], [-8.88, 2.182, -14.444], [-3.46, 4.942, -14.444], [-14.164, 1.978, -14.503], [-0.73, 3.404, -14.491], [-8.864, 5.012, -14.426], [-11.583, 3.379, -14.438], [-6.135, 3.678, -14.368], [-0.403, 0.574, -14.284], [-5.961, 0.845, -14.13], [-11.437, 0.53, -14.165], [-14.004, 2.895, -12.164], [-2.122, 2.71, -12.172], [-0.016, 4.409, -12.125], [-9.938, 2.806, -12.129], [-8.007, 4.342, -12.108], [-4.057, 4.236, -12.099], [-11.989, 4.454, -12.048], [-6.073, 2.672, -11.956], [-14.032, 1.448, -10.114], [-2.014, 1.403, -10.094], [-4.026, 5.662, -10.075], [-10.018, 1.43, -10.081], [-8.015, 5.682, -10.043], [0.005, 0.022, -10.055], [-12.022, 0.038, -9.987], [-6.018, 1.396, -9.922], [-14.048, 2.815, -8.055], [-2.0, 2.818, -8.061], [-10.028, 2.826, -8.048], [-3.99, 4.268, -8.044], [0.006, 4.252, -8.047], [-8.04, 4.267, -8.035], [-12.04, 4.239, -8.019], [-6.014, 2.881, -7.987], [-14.047, 1.419, -6.02], [-10.033, 1.419, -6.02], [-6.02, 1.419, -6.02], [-2.007, 1.419, -6.02], [-12.04, 0.0, -6.02], [-8.027, 0.0, -6.02], [-4.013, 0.0, -6.02], [0.0, 0.0, -6.02], [-12.04, 4.257, -4.013], [-8.027, 4.257, -4.013], [-4.013, 4.257, -4.013], [0.0, 4.257, -4.013], [-10.033, 2.838, -4.013], [-6.02, 2.838, -4.013], [-2.007, 2.838, -4.013], [-14.047, 2.838, -4.013], [-10.033, 1.419, -2.007], [-6.02, 1.419, -2.007], [-2.007, 1.419, -2.007], [-14.047, 1.419, -2.007], [-8.027, 0.0, -2.007], [-4.013, 0.0, -2.007], [0.0, 0.0, -2.007], [-12.04, 0.0, -2.007], [-8.027, 4.257, 0.0], [-4.013, 4.257, 0.0], [0.0, 4.257, 0.0], [-12.04, 4.257, 0.0], [-6.02, 2.838, 0.0], [-2.007, 2.838, 0.0], [-14.047, 2.838, 0.0], [-10.033, 2.838, 0.0], [-6.02, 1.419, 2.007], [-2.007, 1.419, 2.007], [-14.047, 1.419, 2.007], [-10.033, 1.419, 2.007], [-4.013, 0.0, 2.007], [0.0, 0.0, 2.007], [-12.04, 0.0, 2.007], [-8.027, 0.0, 2.007], [-4.013, 4.257, 4.013], [0.0, 4.257, 4.013], [-12.04, 4.257, 4.013], [-8.027, 4.257, 4.013], [-2.007, 2.838, 4.013], [-14.047, 2.838, 4.013], [-10.033, 2.838, 4.013], [-6.02, 2.838, 4.013], [-2.007, 1.419, 6.02], [-14.047, 1.419, 6.02], [-10.033, 1.419, 6.02], [-6.02, 1.419, 6.02], [0.0, 0.0, 6.02], [-12.04, 0.0, 6.02], [-8.027, 0.0, 6.02], [-4.013, 0.0, 6.02], [-14.053, 2.88, 7.985], [-8.023, 4.238, 8.017], [-12.026, 4.263, 8.031], [-4.019, 4.251, 8.045], [-0.022, 4.268, 8.044], [-10.037, 2.827, 8.045], [-2.012, 2.818, 8.061], [-6.016, 2.813, 8.056], [-14.05, 1.392, 9.917], [-8.041, 0.04, 9.982], [-4.02, 0.02, 10.053], [-12.052, 5.68, 10.036], [-10.049, 1.427, 10.075], [-16.038, 5.654, 10.08], [-1.997, 1.395, 10.089], [-6.033, 1.451, 10.121], [-13.989, 2.664, 11.955], [-8.081, 4.456, 12.044], [-12.065, 4.33, 12.092], [-16.013, 4.214, 12.095], [-3.995, 4.409, 12.127], [-10.13, 2.807, 12.122], [-1.898, 2.702, 12.166], [-6.067, 2.905, 12.175], [-14.074, 0.835, 14.101], [-8.592, 0.545, 14.142], [-3.583, 0.573, 14.264], [-13.934, 3.676, 14.367], [-8.49, 3.388, 14.439], [-11.191, 5.037, 14.392], [-3.286, 3.4, 14.491], [-0.542, 4.979, 14.42], [-0.601, 2.016, 14.403], [-11.178, 2.13, 14.411], [-5.896, 1.962, 14.502], [-5.916, 4.691, 14.765], [-12.52, 0.764, 16.57], [-1.866, 0.602, 16.595], [-7.181, 0.617, 16.676], [-15.16, 4.931, 16.664], [-9.828, 2.092, 16.687], [-12.354, 3.608, 16.587], [-1.623, 3.442, 16.599], [-9.796, 4.986, 16.71], [-15.12, 2.114, 16.673], [-4.481, 2.134, 16.79], [-4.413, 4.906, 16.819], [-7.347, 3.441, 16.897], [-11.113, 0.69, 18.987], [-0.342, 0.666, 18.915], [-5.67, 0.651, 18.985], [-8.387, 2.023, 19.04], [-13.733, 2.099, 18.952], [-3.005, 2.095, 18.996], [-8.382, 4.988, 19.035], [-13.728, 4.922, 18.945], [-3.004, 4.929, 19.021], [-5.712, 3.488, 19.068], [-11.048, 3.522, 18.985], [-0.354, 3.508, 18.983], [-9.42, 3.53, 21.25], [-14.901, 3.496, 21.274], [-4.149, 3.502, 21.323], [-6.917, 4.948, 21.343], [-12.26, 4.862, 21.239], [-1.59, 4.951, 21.282], [-6.92, 2.078, 21.349], [-12.272, 2.151, 21.248], [-1.597, 2.08, 21.262], [-4.273, 0.669, 21.326], [-9.626, 0.687, 21.319], [-14.963, 0.657, 21.244]]}, "structure_relaxed_in_r2scan": {"lattice_angstrom": [[0.0, 5.676, 0.0], [-16.053, 0.0, 0.0], [-0.562, -2.834, 40.217]], "species": ["Ga", "Ga", "Ga", "Ga", "Ga", "Ga", "Ga", "Ga", "Ga", "Hf", "Hf", "Hf", "Ga", "Ga", "Ga", "Ga", "Ga", "Hf", "Ga", "Hf", "Hf", "Ga", "Ga", "Ga", "Ge", "Ge", "Ge", "Ge", "Ge", "Ge", "Ge", "Ge", "Ge", "Ge", "Ge", "Ge", "Ge", "Ge", "Ge", "Ge", "Ge", "Ge", "Ge", "Ge", "Ge", "Ge", "Ge", "Ge", "Ge", "Ge", "Ge", "Ge", "Ge", "Ge", "Ge", "Ge", "Ge", "Ge", "Ge", "Ge", "Ge", "Ge", "Ge", "Ge", "Ge", "Ge", "Ge", "Ge", "Ge", "Ge", "Ge", "Ge", "Ge", "Ge", "Ge", "Ge", "Ge", "Ge", "Ge", "Ge", "Ge", "Ge", "Ge", "Ge", "Ge", "Ge", "Ge", "Ge", "Ge", "Ge", "Ge", "Ge", "Ge", "Ge", "Ge", "Ge", "Ge", "Ge", "Ge", "Ge", "Ge", "Ge", "Ge", "Ge", "Ge", "Ge", "Ge", "Ge", "Ge", "Ge", "Ge", "Ge", "Ge", "Ge", "Ge", "Ge", "Ge", "Ge", "Ge", "Ge", "Ge", "Ge", "Ge", "Ge", "Ge", "Ge", "Ge", "Ge", "Ga", "Ga", "Ga", "Hf", "Hf", "Ga", "Hf", "Ga", "Ga", "Ga", "Ga", "Ga", "Hf", "Hf", "Hf", "Ga", "Ga", "Ga", "Ga", "Ga", "Ga", "Ga", "Ga", "Ga", "Ga", "Ga", "Ga", "Ga", "Ga", "Ga", "Ga", "Ga", "Ga", "Hf", "Hf", "Hf", "Ga", "Ga", "Ga", "Ga", "Ga", "Ga", "Ga", "Ga", "Ga", "Hf", "Hf", "Hf"], "cartesian_positions_angstrom": [[-12.748, 3.43, -16.876], [-15.63, 4.948, -16.794], [-15.557, 2.091, -16.753], [-4.91, 2.077, -16.643], [-10.266, 4.925, -16.714], [-2.22, 3.434, -16.626], [-7.452, 3.61, -16.718], [-10.241, 2.054, -16.68], [-4.864, 4.956, -16.618], [-12.861, 0.615, -16.651], [-2.112, 0.595, -16.542], [-7.538, 0.766, -16.538], [-14.102, 4.732, -14.742], [-3.341, 2.028, -14.402], [-8.828, 2.24, -14.457], [-3.4, 4.934, -14.407], [-14.135, 1.906, -14.502], [-0.642, 3.356, -14.411], [-8.78, 5.022, -14.417], [-11.556, 3.332, -14.422], [-6.12, 3.746, -14.322], [-0.41, 0.525, -14.169], [-5.926, 0.896, -14.092], [-11.209, 0.495, -14.226], [-14.031, 2.923, -12.186], [-2.13, 2.616, -12.12], [-0.124, 4.358, -12.027], [-9.941, 2.849, -12.083], [-7.997, 4.369, -12.065], [-4.01, 4.21, -12.058], [-12.0, 4.452, -12.061], [-6.074, 2.72, -11.924], [-14.065, 1.446, -10.132], [-2.034, 1.376, -10.03], [-4.045, 5.655, -10.051], [-10.033, 1.448, -10.068], [-8.024, 5.709, -10.022], [-0.018, 0.006, -9.994], [-12.037, 0.05, -10.003], [-6.022, 1.407, -9.911], [-14.05, 2.813, -8.059], [-2.016, 2.83, -8.039], [-10.034, 2.839, -8.038], [-4.009, 4.265, -8.028], [0.006, 4.232, -8.015], [-8.042, 4.272, -8.028], [-12.051, 4.247, -8.03], [-6.022, 2.883, -7.977], [-14.047, 1.419, -6.02], [-10.033, 1.419, -6.02], [-6.02, 1.419, -6.02], [-2.007, 1.419, -6.02], [-12.04, 0.0, -6.02], [-8.027, 0.0, -6.02], [-4.013, 0.0, -6.02], [0.0, 0.0, -6.02], [-12.04, 4.257, -4.013], [-8.027, 4.257, -4.013], [-4.013, 4.257, -4.013], [0.0, 4.257, -4.013], [-10.033, 2.838, -4.013], [-6.02, 2.838, -4.013], [-2.007, 2.838, -4.013], [-14.047, 2.838, -4.013], [-10.033, 1.419, -2.007], [-6.02, 1.419, -2.007], [-2.007, 1.419, -2.007], [-14.047, 1.419, -2.007], [-8.027, 0.0, -2.007], [-4.013, 0.0, -2.007], [0.0, 0.0, -2.007], [-12.04, 0.0, -2.007], [-8.027, 4.257, 0.0], [-4.013, 4.257, 0.0], [0.0, 4.257, 0.0], [-12.04, 4.257, 0.0], [-6.02, 2.838, 0.0], [-2.007, 2.838, 0.0], [-14.047, 2.838, 0.0], [-10.033, 2.838, 0.0], [-6.02, 1.419, 2.007], [-2.007, 1.419, 2.007], [-14.047, 1.419, 2.007], [-10.033, 1.419, 2.007], [-4.013, 0.0, 2.007], [0.0, 0.0, 2.007], [-12.04, 0.0, 2.007], [-8.027, 0.0, 2.007], [-4.013, 4.257, 4.013], [0.0, 4.257, 4.013], [-12.04, 4.257, 4.013], [-8.027, 4.257, 4.013], [-2.007, 2.838, 4.013], [-14.047, 2.838, 4.013], [-10.033, 2.838, 4.013], [-6.02, 2.838, 4.013], [-2.007, 1.419, 6.02], [-14.047, 1.419, 6.02], [-10.033, 1.419, 6.02], [-6.02, 1.419, 6.02], [0.0, 0.0, 6.02], [-12.04, 0.0, 6.02], [-8.027, 0.0, 6.02], [-4.013, 0.0, 6.02], [-14.043, 2.882, 7.979], [-8.014, 4.248, 8.031], [-12.024, 4.274, 8.031], [-4.018, 4.233, 8.018], [-0.003, 4.265, 8.029], [-10.031, 2.838, 8.041], [-1.996, 2.827, 8.044], [-6.016, 2.812, 8.062], [-14.044, 1.408, 9.916], [-8.029, 0.05, 10.007], [-3.994, 0.005, 10.001], [-12.042, 5.71, 10.028], [-10.033, 1.449, 10.073], [-16.02, 5.652, 10.056], [-1.978, 1.375, 10.04], [-6.001, 1.446, 10.138], [-13.989, 2.725, 11.928], [-8.065, 4.452, 12.066], [-12.07, 4.376, 12.076], [-16.06, 4.21, 12.065], [-3.886, 4.358, 12.036], [-10.131, 2.852, 12.092], [-1.883, 2.613, 12.134], [-6.038, 2.925, 12.195], [-14.104, 0.895, 14.084], [-8.833, 0.507, 14.234], [-3.582, 0.531, 14.164], [-13.95, 3.744, 14.33], [-8.518, 3.348, 14.435], [-11.265, 5.02, 14.426], [-3.382, 3.357, 14.42], [-0.611, 4.956, 14.405], [-0.653, 2.021, 14.396], [-11.233, 2.222, 14.456], [-5.929, 1.914, 14.514], [-5.962, 4.757, 14.732], [-12.531, 0.776, 16.549], [-1.903, 0.597, 16.556], [-7.207, 0.614, 16.661], [-15.188, 4.967, 16.618], [-9.816, 2.069, 16.688], [-12.556, 3.62, 16.695], [-1.722, 3.435, 16.585], [-9.783, 4.916, 16.73], [-15.138, 2.096, 16.647], [-4.497, 2.093, 16.76], [-4.432, 4.931, 16.795], [-7.258, 3.429, 16.857], [-11.107, 0.68, 18.936], [-0.428, 0.66, 18.891], [-5.725, 0.634, 18.993], [-8.363, 2.031, 19.014], [-13.72, 2.079, 18.925], [-3.007, 2.111, 18.965], [-8.364, 4.928, 19.014], [-13.73, 4.946, 18.917], [-3.002, 4.926, 18.994], [-5.665, 3.478, 19.06], [-11.024, 3.502, 18.964], [-0.341, 3.508, 18.929], [-9.481, 3.52, 21.269], [-14.862, 3.477, 21.208], [-4.103, 3.494, 21.312], [-6.894, 4.919, 21.298], [-12.253, 4.867, 21.208], [-1.552, 4.946, 21.252], [-6.886, 2.104, 21.301], [-12.252, 2.09, 21.21], [-1.557, 2.087, 21.224], [-4.229, 0.667, 21.294], [-9.6, 0.666, 21.268], [-14.958, 0.645, 21.171]]}}, {"contact_face": "(112)", "contact_strains_percent": [6.3, -0.7], "area_angstrom2": 91.1, "formula": "Ga55Ge105Hf18", "electron_barrier_eV": 0.6, "hole_barrier_eV": 0.05, "interface_energy_J_per_m2": 1.04, "k_mesh": [4, 2, 1], "largest_force_eV_per_angstrom": 0.112, "relaxation_settled": true, "thickest_mixed_layer_angstrom": 0.5, "contact_atoms": 73, "contact_atoms_over_3.6_angstrom_from_the_semiconductors": 47, "structure_from_the_learned_potential": {"lattice_angstrom": [[-8.027, 0.0, 0.0], [-4.013, -11.351, 0.0], [4.905, 5.186, 40.698]], "species": ["Ga", "Ga", "Ga", "Ga", "Ga", "Ga", "Ga", "Ga", "Ga", "Hf", "Hf", "Hf", "Ga", "Ga", "Ga", "Ga", "Ga", "Hf", "Hf", "Hf", "Ga", "Ga", "Ga", "Ge", "Ga", "Ge", "Ge", "Ge", "Ge", "Ge", "Ge", "Ge", "Ge", "Ge", "Ge", "Ge", "Ge", "Ge", "Ge", "Ge", "Ge", "Ge", "Ge", "Ge", "Ge", "Ge", "Ge", "Ge", "Ge", "Ge", "Ge", "Ge", "Ge", "Ge", "Ge", "Ge", "Ge", "Ge", "Ge", "Ge", "Ge", "Ge", "Ge", "Ge", "Ge", "Ge", "Ge", "Ge", "Ge", "Ge", "Ge", "Ge", "Ge", "Ge", "Ge", "Ge", "Ge", "Ge", "Ge", "Ge", "Ge", "Ge", "Ge", "Ge", "Ge", "Ge", "Ge", "Ge", "Ge", "Ge", "Ge", "Ge", "Ge", "Ge", "Ge", "Ge", "Ge", "Ge", "Ge", "Ge", "Ge", "Ge", "Ge", "Ge", "Ge", "Ge", "Ge", "Ge", "Ge", "Ge", "Ge", "Ge", "Ge", "Ge", "Ge", "Ge", "Ge", "Ge", "Ge", "Ge", "Ge", "Ge", "Ge", "Ge", "Ge", "Ge", "Ge", "Ge", "Ge", "Ga", "Ga", "Ga", "Ga", "Ga", "Hf", "Hf", "Hf", "Ga", "Ga", "Ga", "Ga", "Ga", "Hf", "Hf", "Hf", "Ga", "Ga", "Ga", "Ga", "Ga", "Ga", "Ga", "Ga", "Ga", "Ga", "Ga", "Ga", "Hf", "Hf", "Hf", "Ga", "Ga", "Ga", "Ga", "Ga", "Ga", "Ga", "Ga", "Ga", "Hf", "Hf", "Hf", "Ga", "Ga", "Ga", "Ga", "Ga", "Ga"], "cartesian_positions_angstrom": [[-9.025, -7.027, -17.016], [-10.938, -8.912, -16.971], [-6.206, -7.868, -16.995], [-6.208, -0.286, -16.989], [-2.212, -4.065, -17.015], [-5.062, -10.752, -16.928], [-5.095, -3.298, -16.924], [-7.076, -5.106, -16.911], [-3.205, -1.346, -16.853], [-8.151, -2.249, -16.891], [-4.084, -6.088, -16.886], [-8.091, -9.866, -16.783], [-4.283, -8.213, -14.982], [-6.148, -2.154, -14.814], [-9.872, -6.044, -14.775], [-1.56, -0.941, -14.697], [-8.372, -4.028, -14.746], [-7.124, -6.886, -14.619], [-3.226, -3.283, -14.602], [-11.202, -10.786, -14.559], [-4.31, -0.328, -14.409], [-9.228, -8.799, -14.442], [-6.168, -9.772, -14.286], [-4.249, -5.818, -13.971], [-6.244, -4.468, -13.479], [-1.764, -2.82, -12.289], [-7.882, -1.126, -12.286], [-3.869, -1.379, -12.137], [-8.21, -7.099, -12.124], [-10.168, -8.709, -12.084], [-6.172, -8.57, -12.059], [-4.097, -7.214, -11.92], [-5.962, -2.671, -11.863], [-1.961, -4.171, -10.158], [-8.06, -5.691, -10.077], [-0.017, -0.022, -10.075], [-3.986, -0.027, -10.054], [-3.978, -5.624, -10.04], [-10.045, -9.998, -10.017], [-6.032, -9.94, -10.019], [-6.035, -4.267, -9.991], [-1.997, -2.858, -8.058], [-10.02, -8.526, -8.04], [-8.035, -7.077, -8.042], [-3.989, -7.074, -8.041], [-8.042, -1.41, -8.044], [-6.018, -8.49, -8.031], [-4.003, -1.436, -8.034], [-6.032, -2.831, -8.003], [-10.033, -9.932, -6.02], [-6.02, -9.932, -6.02], [-6.02, -4.257, -6.02], [-2.007, -4.257, -6.02], [-8.027, -5.676, -6.02], [-4.013, -5.676, -6.02], [-8.027, -11.351, -6.02], [-4.013, -11.351, -6.02], [-8.027, -7.095, -4.013], [-4.013, -7.095, -4.013], [-4.013, -1.419, -4.013], [-8.027, -1.419, -4.013], [-6.02, -2.838, -4.013], [-2.007, -2.838, -4.013], [-6.02, -8.514, -4.013], [-10.033, -8.514, -4.013], [-6.02, -4.257, -2.007], [-2.007, -4.257, -2.007], [-6.02, -9.932, -2.007], [-10.033, -9.932, -2.007], [-8.027, -11.351, -2.007], [-4.013, -11.351, -2.007], [-4.013, -5.676, -2.007], [-8.027, -5.676, -2.007], [-4.013, -1.419, 0.0], [-8.027, -1.419, 0.0], [-4.013, -7.095, 0.0], [-8.027, -7.095, 0.0], [-6.02, -8.514, 0.0], [-10.033, -8.514, 0.0], [-2.007, -2.838, 0.0], [-6.02, -2.838, 0.0], [-6.02, -9.932, 2.007], [-10.033, -9.932, 2.007], [-2.007, -4.257, 2.007], [-6.02, -4.257, 2.007], [-4.013, -5.676, 2.007], [-8.027, -5.676, 2.007], [-4.013, -11.351, 2.007], [-8.027, -11.351, 2.007], [-4.013, -7.095, 4.013], [-8.027, -7.095, 4.013], [-8.027, -1.419, 4.013], [-4.013, -1.419, 4.013], [-2.007, -2.838, 4.013], [-6.02, -2.838, 4.013], [-10.033, -8.514, 4.013], [-6.02, -8.514, 4.013], [-2.007, -4.257, 6.02], [-6.02, -4.257, 6.02], [-10.033, -9.932, 6.02], [-6.02, -9.932, 6.02], [-4.013, -11.351, 6.02], [-8.027, -11.351, 6.02], [-8.027, -5.676, 6.02], [-4.013, -5.676, 6.02], [-3.993, -1.415, 8.018], [-8.026, -7.122, 8.029], [-6.025, -2.811, 8.03], [-4.026, -7.086, 8.04], [-10.055, -8.538, 8.036], [-1.987, -2.841, 8.039], [-6.009, -8.54, 8.048], [-8.033, -1.394, 8.062], [-8.017, -5.671, 10.013], [-4.011, -5.606, 10.01], [-3.994, 0.013, 10.02], [-6.057, -4.231, 10.042], [-10.062, -9.977, 10.039], [-1.995, -4.243, 10.058], [-5.977, -9.917, 10.097], [-8.064, -0.086, 10.166], [-4.074, -1.613, 11.878], [-9.946, -8.407, 11.92], [-7.872, -7.061, 12.033], [-3.843, -6.88, 12.077], [-5.814, -8.489, 12.133], [-6.167, -2.903, 12.136], [-2.16, -3.171, 12.278], [-8.292, -1.471, 12.284], [-7.917, -11.211, 13.571], [-9.844, -9.818, 13.919], [-7.857, -5.905, 14.281], [-4.797, -6.893, 14.443], [-5.72, -4.02, 14.381], [-2.829, -4.905, 14.536], [-6.802, -1.072, 14.576], [-6.887, -8.796, 14.62], [-1.699, -0.296, 14.728], [-8.468, -3.389, 14.682], [-4.156, -9.679, 14.745], [-3.863, -2.208, 14.818], [-9.738, -7.48, 14.949], [-5.94, -5.825, 16.768], [-9.954, -9.601, 16.882], [-1.86, -2.086, 16.877], [-6.81, -2.991, 16.83], [-6.965, -10.589, 16.913], [-4.929, -1.037, 16.913], [-7.8, -0.279, 17.002], [-8.957, -4.941, 16.906], [-3.782, -4.078, 16.989], [-7.811, -7.836, 16.996], [-3.085, -6.792, 16.944], [-4.99, -8.678, 16.99], [-6.026, -7.634, 19.231], [-1.967, -3.857, 19.179], [-5.997, -0.072, 19.202], [-5.018, -2.932, 19.176], [-5.022, -10.499, 19.215], [-9.053, -6.695, 19.191], [-11.004, -8.642, 19.229], [-7.011, -4.836, 19.152], [-3.009, -1.04, 19.163], [-4.045, -5.783, 19.23], [-8.036, -2.012, 19.204], [-8.054, -9.561, 19.227], [-5.076, -4.736, 21.445], [-1.078, -0.95, 21.462], [-9.114, -8.495, 21.479], [-4.102, -0.009, 21.472], [-4.105, -7.576, 21.507], [-8.097, -3.809, 21.493], [-2.101, -5.678, 21.539], [-6.128, -1.88, 21.472], [-6.099, -9.483, 21.539], [-3.095, -2.885, 21.448], [-11.165, -10.438, 21.486], [-7.156, -6.65, 21.5]]}, "structure_relaxed_in_r2scan": {"lattice_angstrom": [[-8.027, 0.0, 0.0], [-4.013, -11.351, 0.0], [4.916, 5.104, 40.739]], "species": ["Ga", "Ga", "Ga", "Ga", "Ga", "Ga", "Ga", "Ga", "Ga", "Hf", "Hf", "Hf", "Ga", "Ga", "Ga", "Ga", "Ga", "Hf", "Hf", "Hf", "Ga", "Ga", "Ga", "Ge", "Ga", "Ge", "Ge", "Ge", "Ge", "Ge", "Ge", "Ge", "Ge", "Ge", "Ge", "Ge", "Ge", "Ge", "Ge", "Ge", "Ge", "Ge", "Ge", "Ge", "Ge", "Ge", "Ge", "Ge", "Ge", "Ge", "Ge", "Ge", "Ge", "Ge", "Ge", "Ge", "Ge", "Ge", "Ge", "Ge", "Ge", "Ge", "Ge", "Ge", "Ge", "Ge", "Ge", "Ge", "Ge", "Ge", "Ge", "Ge", "Ge", "Ge", "Ge", "Ge", "Ge", "Ge", "Ge", "Ge", "Ge", "Ge", "Ge", "Ge", "Ge", "Ge", "Ge", "Ge", "Ge", "Ge", "Ge", "Ge", "Ge", "Ge", "Ge", "Ge", "Ge", "Ge", "Ge", "Ge", "Ge", "Ge", "Ge", "Ge", "Ge", "Ge", "Ge", "Ge", "Ge", "Ge", "Ge", "Ge", "Ge", "Ge", "Ge", "Ge", "Ge", "Ge", "Ge", "Ge", "Ge", "Ge", "Ge", "Ge", "Ge", "Ge", "Ge", "Ge", "Ge", "Ga", "Ga", "Ga", "Ga", "Ga", "Hf", "Hf", "Hf", "Ga", "Ga", "Ga", "Ga", "Ga", "Hf", "Hf", "Hf", "Ga", "Ga", "Ga", "Ga", "Ga", "Ga", "Ga", "Ga", "Ga", "Ga", "Ga", "Ga", "Hf", "Hf", "Hf", "Ga", "Ga", "Ga", "Ga", "Ga", "Ga", "Ga", "Ga", "Ga", "Hf", "Hf", "Hf", "Ga", "Ga", "Ga", "Ga", "Ga", "Ga"], "cartesian_positions_angstrom": [[-9.053, -7.018, -17.064], [-10.954, -8.905, -16.976], [-6.213, -7.864, -17.005], [-6.2, -0.278, -16.992], [-2.208, -4.068, -16.993], [-5.087, -10.735, -16.967], [-5.104, -3.304, -16.972], [-7.06, -5.097, -16.932], [-3.187, -1.334, -16.884], [-8.176, -2.225, -16.894], [-4.1, -6.07, -16.895], [-8.108, -9.833, -16.755], [-4.295, -8.173, -15.002], [-6.16, -2.169, -14.913], [-9.895, -6.002, -14.835], [-1.524, -0.938, -14.688], [-8.392, -3.998, -14.722], [-7.149, -6.886, -14.622], [-3.263, -3.236, -14.568], [-11.208, -10.792, -14.549], [-4.308, -0.297, -14.425], [-9.305, -8.742, -14.479], [-6.211, -9.764, -14.363], [-4.282, -5.774, -13.952], [-6.284, -4.448, -13.45], [-1.724, -2.81, -12.268], [-7.832, -1.107, -12.252], [-3.878, -1.396, -12.144], [-8.161, -7.06, -12.076], [-10.115, -8.701, -12.038], [-6.178, -8.602, -12.081], [-4.088, -7.242, -11.944], [-5.962, -2.696, -11.808], [-1.956, -4.184, -10.156], [-8.04, -5.681, -10.043], [-0.011, -0.019, -10.047], [-3.986, -0.04, -10.039], [-3.967, -5.653, -10.056], [-10.036, -10.004, -9.989], [-6.038, -9.954, -10.021], [-6.004, -4.285, -9.948], [-2.005, -2.872, -8.057], [-10.01, -8.525, -8.024], [-8.026, -7.084, -8.03], [-3.982, -7.085, -8.042], [-8.052, -1.426, -8.031], [-6.014, -8.492, -8.035], [-4.001, -1.451, -8.025], [-6.033, -2.829, -7.986], [-10.033, -9.932, -6.02], [-6.02, -9.932, -6.02], [-6.02, -4.257, -6.02], [-2.007, -4.257, -6.02], [-8.027, -5.676, -6.02], [-4.013, -5.676, -6.02], [-8.027, -11.351, -6.02], [-4.013, -11.351, -6.02], [-8.027, -7.095, -4.013], [-4.013, -7.095, -4.013], [-4.013, -1.419, -4.013], [-8.027, -1.419, -4.013], [-6.02, -2.838, -4.013], [-2.007, -2.838, -4.013], [-6.02, -8.514, -4.013], [-10.033, -8.514, -4.013], [-6.02, -4.257, -2.007], [-2.007, -4.257, -2.007], [-6.02, -9.932, -2.007], [-10.033, -9.932, -2.007], [-8.027, -11.351, -2.007], [-4.013, -11.351, -2.007], [-4.013, -5.676, -2.007], [-8.027, -5.676, -2.007], [-4.013, -1.419, 0.0], [-8.027, -1.419, 0.0], [-4.013, -7.095, 0.0], [-8.027, -7.095, 0.0], [-6.02, -8.514, 0.0], [-10.033, -8.514, 0.0], [-2.007, -2.838, 0.0], [-6.02, -2.838, 0.0], [-6.02, -9.932, 2.007], [-10.033, -9.932, 2.007], [-2.007, -4.257, 2.007], [-6.02, -4.257, 2.007], [-4.013, -5.676, 2.007], [-8.027, -5.676, 2.007], [-4.013, -11.351, 2.007], [-8.027, -11.351, 2.007], [-4.013, -7.095, 4.013], [-8.027, -7.095, 4.013], [-8.027, -1.419, 4.013], [-4.013, -1.419, 4.013], [-2.007, -2.838, 4.013], [-6.02, -2.838, 4.013], [-10.033, -8.514, 4.013], [-6.02, -8.514, 4.013], [-2.007, -4.257, 6.02], [-6.02, -4.257, 6.02], [-10.033, -9.932, 6.02], [-6.02, -9.932, 6.02], [-4.013, -11.351, 6.02], [-8.027, -11.351, 6.02], [-8.027, -5.676, 6.02], [-4.013, -5.676, 6.02], [-3.993, -1.416, 8.008], [-8.03, -7.123, 8.032], [-6.026, -2.797, 8.021], [-4.037, -7.091, 8.02], [-10.062, -8.529, 8.038], [-1.977, -2.828, 8.029], [-6.018, -8.534, 8.033], [-8.025, -1.384, 8.054], [-8.001, -5.664, 10.016], [-4.016, -5.603, 9.974], [-4.018, 0.032, 9.998], [-6.049, -4.22, 10.02], [-10.069, -9.95, 10.058], [-1.995, -4.251, 10.03], [-5.988, -9.923, 10.061], [-8.064, -0.076, 10.153], [-4.074, -1.594, 11.849], [-9.944, -8.363, 11.937], [-7.851, -7.027, 12.068], [-3.875, -6.861, 12.042], [-5.819, -8.523, 12.081], [-6.164, -2.898, 12.137], [-2.195, -3.19, 12.243], [-8.318, -1.473, 12.251], [-7.867, -11.226, 13.57], [-9.803, -9.843, 13.9], [-7.844, -5.898, 14.365], [-4.717, -6.942, 14.491], [-5.73, -4.037, 14.401], [-2.838, -4.89, 14.518], [-6.755, -1.087, 14.534], [-6.87, -8.768, 14.59], [-1.636, -0.303, 14.676], [-8.514, -3.372, 14.668], [-4.109, -9.674, 14.77], [-3.881, -2.189, 14.907], [-9.771, -7.524, 14.944], [-5.943, -5.83, 16.739], [-9.956, -9.585, 16.905], [-1.857, -2.079, 16.867], [-6.84, -2.974, 16.858], [-6.987, -10.567, 16.906], [-4.935, -1.006, 16.947], [-7.823, -0.238, 16.956], [-8.939, -4.923, 16.941], [-3.799, -4.068, 16.987], [-7.816, -7.821, 16.98], [-3.068, -6.776, 16.945], [-4.968, -8.665, 17.01], [-6.019, -7.634, 19.239], [-1.973, -3.865, 19.18], [-6.009, -0.073, 19.214], [-5.019, -2.937, 19.19], [-5.027, -10.504, 19.204], [-9.046, -6.702, 19.21], [-11.018, -8.628, 19.238], [-6.986, -4.867, 19.166], [-2.987, -1.072, 19.191], [-4.021, -5.785, 19.245], [-8.02, -2.025, 19.201], [-8.029, -9.582, 19.242], [-5.101, -4.775, 21.453], [-1.1, -0.972, 21.468], [-9.124, -8.521, 21.508], [-4.091, -0.048, 21.505], [-4.103, -7.613, 21.522], [-8.097, -3.85, 21.499], [-2.134, -5.685, 21.549], [-6.132, -1.916, 21.489], [-6.14, -9.473, 21.513], [-3.094, -2.924, 21.456], [-11.149, -10.481, 21.506], [-7.137, -6.68, 21.533]]}}], "notes_on_the_results": {"notes": ["in 1 of its 4 cells the two crystals have mixed, so the interface isn't abrupt: the barrier there is that of the mixed layer found, and not of the contact's own crystal and face, and the interface energy includes the heat of that reaction, as far as this thin cell and short search let it go", "the search could add or remove atoms at the chemical potentials given, as if from a reservoir, and the interface energy includes what that gained; had the two crystals been their only source, with pure elements left over, the same cells would give 1.06 J/m², or less if those elements reacted in turn"]}, "run_times": ["structure search with the learned potential PET-MAD, 4 runs (176 to 199 atoms): 584 to 713 s each on 16 vCPUs (AMD EPYC, Intel Xeon).", "r²SCAN relaxation in our DFT code, 4 runs (176 to 199 atoms): 144 to 501 s each on 60 vCPUs (AMD EPYC).", "r²SCAN single point in our DFT code (188 atoms): 391 s on 60 vCPUs (AMD EPYC).", "r²SCAN single point in our DFT code, 3 runs (176 to 199 atoms): 160 to 336 s each on 60 vCPUs (AMD EPYC)."]}